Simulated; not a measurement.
{"formula": "Cu2AlBS4", "space_group": "I-4", "property": "point defect", "of": {"defect": "Al on B's site"}, "method": {"name": "HSE06 supercell at one k-point, with the atoms held where r²SCAN left them after a search in PBEsol, and corrected for its size", "program": "VASP 6.6.1, with our DFT code for the band gap and the permittivities, and pydefect 0.10.1 for the correction", "known_error": "This sort of defect wasn't checked systematically, but donors' levels deeper than 0.1 eV were 0.3 eV from measured ones on average, and anion vacancies' 0.5 eV."}, "notes": ["VASP then ran HSE06 on one of the defect's structures and on the perfect cell, with the atoms held. Those are the states that were stable in r²SCAN or might become so, and the hybrid hasn't tested any other charge. The valence-band top is the perfect cell's highest level, moved by r²SCAN's step from its k-point to the true top, and the gap of 3.0 eV is HSE06's by our DFT code.", "An electron that might trap itself beside it wasn't sought. Only the nearest neighbours are listed, so longer bonds may be left out.", "The remaining notes are on the crystal's structure and ground state.", "r²SCAN puts Cu's and Ag's filled d levels too high, so such a compound's gap is typically 0.6 to 1.1 eV too narrow, and can close."], "caution": "Some of these results are doubtful; see the notes after them.", "values": {"host_band_gap_eV": 3.0, "stable_charges": [0], "transition_levels": []}, "structure": {"cell": {"a": 5.122, "c": 9.85}, "sites": [["Cu", "2a", 0, 0, 0], ["Cu", "2c", 0, 0.5, 0.25], ["Al", "2b", 0, 0, 0.5], ["B", "2d", 0, 0.5, 0.75], ["S", "8g", 0.2192, 0.2794, 0.6362]], "relaxed_in": "r²SCAN", "starting_structure": "a calculated one, made by putting other elements into a structure from the Materials Project or the Crystallography Open Database and relaxing it with the learned potential PET-OMat"}, "ground_state": {"method": "r²SCAN", "program": "our DFT code", "energy_above_hull_meV_per_atom": 12, "magnetic_order": "none"}, "notes_on_the_results": {"notes": ["Charges from +2 to −2 were calculated, in a supercell of 48 atoms whose images lie 9.5 Å apart. There, at one mean-value k-point, away from Γ, VASP relaxed 17 defect structures with PBEsol, and then, with r²SCAN, the best at each charge that the defect held. A relaxation stops, often at its first step in the second functional, once it is predicted to gain under 4 meV more in the first or 8 meV in the second, and that gain is counted. One that runs out of steps may have up to 50 meV left. The size correction (after Kumagai and Oba) uses a static permittivity of 8.5.", "The defect is neutral at every Fermi level, with no level found in the gap. No positive state was found to be stable in the gap. No negative state was found to be stable in the gap.", "Counting from the valence-band top, the study from r²SCAN's energies, in the same gap, has no level in the gap.", "At a charge of 0, it has 4 S at 2.20 Å, where B had 4 S at 1.95 Å.", "HSE06 often makes so wide a gap too narrow, by a few tenths of an eV or, in the widest, by over 2 eV, so levels may lie further from one edge or both than is given, and one just inside the true gap may be missed."]}, "run_times": {"this_property": ["Our DFT code, r²SCAN single point (8 atoms, 75 k-points): 6 s on 4 vCPUs (AMD EPYC).", "Our DFT code, HSE06 single point with band energies (8 atoms, 75 k-points, bands at 4 k-points): 32 s on 16 vCPUs (AMD EPYC).", "Our DFT code, r²SCAN single point with band energies (8 atoms, 128 k-points, bands at 4 k-points): 6 s on 4 vCPUs (AMD EPYC).", "Our DFT code, r²SCAN DFPT Γ-point phonons, permittivity and Born charges with their ground state (8 atoms, 128 k-points, further k-points of its own for the field's response): 17 s on 16 vCPUs (AMD EPYC).", "pydefect, finite-size charge corrections, 15 runs: 2 to 3 s each on 4 vCPUs (AMD EPYC), summing to 35 s.", "Its runs, timed or not, include those on the perfect crystal, and the semilocal search for the defect's structures."]}}